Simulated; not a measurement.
{"formula": "Cu2HfSe3", "space_group": "C2/m", "property": "point defect", "of": {"defect": "Hf vacancy"}, "method": {"name": "HSE06 supercell at one k-point, with the atoms held where r²SCAN left them after a search in PBEsol, and corrected for its size", "program": "VASP 6.6.1, with our DFT code for the band gap and the permittivities, and pydefect 0.10.1 for the correction"}, "notes": ["Charges from +2 to −4 were calculated, in a supercell of 48 atoms whose images lie 10.3 Å apart. There, at one mean-value k-point, away from Γ, VASP relaxed 54 defect structures with PBEsol, and then, with r²SCAN, the best at each charge that the defect held. A relaxation stops, often at its first step in the second functional, once it is predicted to gain under 4 meV more in the first or 8 meV in the second, and that gain is counted. One that runs out of steps may have up to 50 meV left. The size correction (after Kumagai and Oba) uses a static permittivity of 10 to 22 by axis.", "Only the nearest neighbours are listed, so longer bonds may be left out.", "The remaining notes are on the crystal's structure and ground state.", "r²SCAN puts Cu's and Ag's filled d levels too high, so such a compound's gap is typically 0.6 to 1.1 eV too narrow, and can close."], "caution": "Some of these results are doubtful; see the notes after them.", "structure": {"cell": {"a": 19.151, "b": 3.855, "c": 6.842, "beta": 96.83}, "sites": [["Cu", "4i", 0.045, 0, 0.1596], ["Cu", "4i", 0.2906, 0, 0.5587], ["Hf", "4i", 0.3524, 0, 0.9525], ["Se", "4i", 0.0848, 0, 0.8328], ["Se", "4i", 0.2459, 0, 0.2153], ["Se", "4i", 0.4161, 0, 0.6451]], "relaxed_in": "r²SCAN", "starting_structure": "a calculated one, made by putting other elements into a structure from the Materials Project or the Crystallography Open Database and relaxing it with the learned potential PET-OMat"}, "values": {"host_band_gap_eV": 1.27, "stable_charges": null, "transition_levels": [{"charges": "0/-1", "above_valence_band_eV": 0.33, "below_conduction_band_eV": 0.94}, {"charges": "-1/-3", "above_valence_band_eV": null, "below_conduction_band_eV": null}]}, "ground_state": {"method": "r²SCAN", "program": "our DFT code", "energy_above_hull_meV_per_atom": 0, "magnetic_order": "none"}, "notes_on_the_results": {"notes": ["VASP then ran HSE06 on five of the defect's structures and on the perfect cell, with the atoms held. Those are the states that were stable in r²SCAN or might become so, and the hybrid hasn't tested any other charge. The valence-band top is the perfect cell's highest level, moved by r²SCAN's step from its k-point to the true top, and the gap of 1.3 eV is HSE06's by our DFT code. These values leave out spin–orbit coupling, which narrows the ground state's gap by 0.04 eV.", "At a charge of −2 it was run only without spin, between two states that have spin. So a lower state there may have been missed, and the level that skips it isn't settled.", "As the Fermi level rises through the gap, the defect's charge seems to go from 0 to −1, then −3. (0/−1) lies 0.33 eV above the valence-band top and 0.94 eV below the conduction-band bottom. (−1/−3) isn't settled, and came out 0.76 eV above the valence-band top and 0.51 eV below the conduction-band bottom. It takes more than one electron at once (negative U), and there the charge −2 lies 0.24 eV higher. No positive state was found to be stable in the gap.", "Counting from the valence-band top, the study from r²SCAN's energies, in the same gap, has (0/−1) at 0.27 eV; (−1/−2) at 0.60 eV; (−2/−3) at 0.85 eV. Not all of that study's levels are settled.", "At a charge of −3, with one unpaired electron and 73% of the atoms' spin on one Se and three Cu, one Cu atom nearby moves 1.2 Å towards the site, and then has 3 Se at 2.27 to 2.43 Å and 1 Cu at 2.75 Å. At a charge of −1, with one unpaired electron and 58% of the atoms' spin on two Se and one Cu, its 6 nearest Se (at first 2.55 to 2.87 Å away) move by up to 0.2 Å outwards and 0.7 Å inwards, and its 3 nearest Cu (at first 2.81 to 2.92 Å away) move by up to 0.6 Å outwards and 0.5 Å inwards, and two Se have formed a bond of 2.57 Å. At a charge of 0, one Se atom nearby moves 1.5 Å towards the site, and then has 3 Cu at 2.40 to 2.48 Å and 2 Se at 2.63 to 2.66 Å.", "At a charge of 0, HSE06 leaves a force of 0.8 eV/Å, net of any in the perfect cell, on an atom, so that state might gain up to some tenths of an eV by relaxing.", "At a charge of −2 or above, the vacancy's holes can bond the anions around it in many ways. So further starting structures brought those anions together, or moved one towards the empty site. The most promising new structures, if any, were also relaxed in r²SCAN, and count where it finds them clearly lower. A still lower one isn't ruled out. Not every starting structure settled in the search for a distortion that traps a hole at a charge of −2, so a lower state at a charge of −1 may have been missed.", "The closed shell at a charge of −4 didn't come out stable, but may be, since in r²SCAN the size correction and the valence-band top's move to HSE06's come to over two thirds of its level's height.", "The study in r²SCAN has these doubts, which the hybrid hasn't tested. With the Fermi level at the conduction-band bottom, Cu on Hf's site and a distant vacancy of Cu together cost 1.1 eV less, so there this vacancy may turn into such a pair."], "on_the_method": {"known_error": "This sort of defect wasn't checked systematically, but donors' levels deeper than 0.1 eV were 0.3 eV from measured ones on average, and anion vacancies' 0.5 eV."}}, "run_times": {"this_property": ["Our DFT code, r²SCAN single point (12 atoms, 36 k-points): 31 s on 4 vCPUs (Intel Xeon).", "Our DFT code, HSE06 single point with band energies (12 atoms, 64 k-points, bands at 3 k-points): 5.1 min on 16 vCPUs (Intel Xeon).", "Our DFT code, r²SCAN single point with band energies (12 atoms, 100 k-points, bands at 4 k-points): 23 s on 4 vCPUs (Intel Xeon).", "Our DFT code, r²SCAN DFPT Γ-point phonons, permittivity and Born charges with their ground state (12 atoms, 135 k-points, 600-point k-mesh for the density and further k-points of its own for the field's response): 11 min on 16 vCPUs (Intel Xeon).", "pydefect, finite-size charge corrections, 52 runs: 2 to 3 s each on 4 vCPUs (AMD EPYC), summing to 2.1 min.", "Its runs, timed or not, include those on the perfect crystal, and the semilocal search for the defect's structures."]}}